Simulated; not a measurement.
{"formula": "Ir2P", "space_group": "Fm-3m", "property": "core-level binding energy in X-ray photoemission", "of": {"line": "P 2p3/2"}, "method": {"name": "HSE06 without the valence electrons' spin–orbit coupling, with a core electron lifted to the Fermi level on one atom in a supercell of 24 atoms, and the valence electrons relaxed (ΔSCF)", "program": "dft", "known_error": "In our tests without moments, this calculation in HSE06 missed 25 measured lines of B to Ti by 0.45 eV on average, mostly on the low side."}, "notes": ["The energies are the calculation's own, with no measured line to set their scale. In the supercell, the DFT code's search for a lower state of the electrons was off. Satellites, vibrations and surfaces are left out."], "structure": {"cell": {"a": 5.548}, "sites": [["Ir", "8c", 0.25, 0.25, 0.25], ["P", "4a", 0, 0, 0]], "relaxed_in": "r²SCAN", "starting_structure": "a measured one from the Crystallography Open Database"}, "values": {"binding_energy_from_the_fermi_level_eV": 130.7, "counted_from": "the Fermi level"}, "ground_state": {"method": "r²SCAN", "program": "dft", "energy_above_hull_meV_per_atom": 0, "magnetic_order": "none"}, "notes_on_the_results": {"notes": ["The same calculation in plain r²SCAN gives 132.54 eV. Part of that difference is the core's own, and alike in all of the element's crystals."]}, "run_times": {"this_property": ["HSE06 single point (3 atoms, 8×8×8 k-mesh): 29 s on 16 vCPUs (Intel Xeon).", "HSE06 ΔSCF core-level binding energy from a ground state and a spin-polarised core-hole run (24 atoms, 4×4×4 k-mesh): 5.2 min on 16 vCPUs (AMD EPYC).", "r²SCAN single point (3 atoms, 8×8×8 k-mesh): 2 s on 4 vCPUs (Intel Xeon).", "r²SCAN ΔSCF core-level binding energy from a ground state and a spin-polarised core-hole run (24 atoms, 4×4×4 k-mesh): 21 s on 16 vCPUs (Intel Xeon).", "Together these used 96 vCPU-minutes."]}}